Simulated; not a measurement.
{"formula": "Li4SnIrO6", "space_group": "C2", "property": "electric field gradients and quadrupole couplings", "method": {"name": "r²SCAN", "program": "dft", "known_error": "These runs use the DFT code's usual PAW data, as the ground state did."}, "notes": ["The gradients are for atoms at rest. Vzz is the tensor's principal value of largest size. A coupling is the size of eQVzz/h, for the isotope's tabulated quadrupole moment Q (Stone, IAEA, INDC(NDS)-0833, 2021). A site's number counts its element's sites in the structure's order.", "Spin–orbit coupling is left out, which can move the gradients at and beside Sn and Ir. In our tests it moved some heavy elements' by next to nothing, and Bi's in Bi₂Se₃ by over half.", "The gradients are those of the magnetic state, whose order, uneven filling of the orbitals or slight distortion can give a site a gradient or an asymmetry that the structure's symmetry forbids. Where it makes a site's atoms differ, the largest is given. An NQR line leaves out the hyperfine field of that order, which would split it.", "The gradient at Ir depends on how its open d shell is filled, which spin–orbit coupling, left out here, can change. In our tests on four salts of Fe with nearly degenerate d orbitals, the splittings were mostly 1.6 to 3 times too large.", "The remaining notes are on the crystal's structure and ground state.", "The magnetic orders were compared without spin–orbit coupling, which is strong on Ir, and can change which is lowest.", "r²SCAN can choose the wrong magnetic order, or give one to a crystal that really has none."], "caution": "Some of these results are doubtful; see the notes after them.", "values": {"sites": {"Li1": {"Vzz_1e21_V_per_m2": 0.053, "asymmetry": 0.17, "isotope": "7Li", "quadrupole_coupling_size_MHz": 0.051, "highest_NQR_line_MHz": 0.026}, "Li2": {"Vzz_1e21_V_per_m2": 0.04, "asymmetry": 0.07, "isotope": "7Li", "quadrupole_coupling_size_MHz": 0.038, "highest_NQR_line_MHz": 0.019}, "Li3": {"Vzz_1e21_V_per_m2": -0.088, "asymmetry": 0.26, "isotope": "7Li", "quadrupole_coupling_size_MHz": 0.085, "highest_NQR_line_MHz": 0.043}, "Li4": {"Vzz_1e21_V_per_m2": 0.017, "asymmetry": 0.92, "isotope": "7Li", "quadrupole_coupling_size_MHz": 0.016, "highest_NQR_line_MHz": 0.009}, "Sn": {"Vzz_1e21_V_per_m2": 4.1, "asymmetry": 0.12}, "Ir": {"Vzz_1e21_V_per_m2": -31.3, "asymmetry": 0.07, "Vzz_axis": "towards a neighbouring O", "isotope": "191Ir", "quadrupole_coupling_size_MHz": 617, "highest_NQR_line_MHz": 309}, "O1": {"Vzz_1e21_V_per_m2": -8.63, "asymmetry": 0.5, "isotope": "17O", "quadrupole_coupling_size_MHz": 5.34, "highest_NQR_line_MHz": 1.53}, "O2": {"Vzz_1e21_V_per_m2": -8.35, "asymmetry": 0.79, "isotope": "17O", "quadrupole_coupling_size_MHz": 5.17, "highest_NQR_line_MHz": 1.42}, "O3": {"Vzz_1e21_V_per_m2": 6.23, "asymmetry": 0.52, "isotope": "17O", "quadrupole_coupling_size_MHz": 3.86, "highest_NQR_line_MHz": 1.1}}}, "structure": {"cell": {"a": 5.264, "b": 9.075, "c": 5.132, "beta": 109.54}, "sites": [["Li", "2a", 0, 0, 0], ["Li", "2a", 0, 0.3168, 0], ["Li", "2a", 0, 0.622, 0], ["Li", "2b", 0, 0.1452, 0.5], ["Sn", "2b", 0, 0.8159, 0.5], ["Ir", "2b", 0, 0.4799, 0.5], ["O", "4c", 0.2282, 0.6452, 0.7335], ["O", "4c", 0.2484, 0.4751, 0.2622], ["O", "4c", 0.2425, 0.328, 0.7313]], "relaxed_in": "r²SCAN", "starting_structure": "a calculated one from the Open Quantum Materials Database"}, "ground_state": {"method": "r²SCAN", "program": "dft", "energy_above_hull_meV_per_atom": 22, "magnetic_order": "antiferromagnetic"}, "notes_on_the_results": {"notes": ["By Löwdin's projections in the DFT code, Ir's d orbitals hold 7.08 electrons, and dxy + dx²−y² − (dxz + dyz)/2 − dz² is −0.55, with z along the axis of Vzz. These counts move charge from anions to cations, so they compare only between sites with like neighbours, and to about 0.03 electron. A positive imbalance makes Vzz more positive, but uneven p orbitals, which aren't counted, often outweigh it.", "The gradient at Ir is less sure than the known error says.", "Where the asymmetry is near 1, Vzz's sign and axis say little.", "The remaining notes are on the crystal's structure and ground state.", "Without a U, the gap in r²SCAN of a compound with moments on an open d shell can be several times too narrow.", "We don't give the band gap with spin–orbit coupling, which is in doubt."]}, "run_times": {"this_property": ["r²SCAN single point with electric field gradients (24 atoms, 160 k-points, spin-polarised): 7.6 min on 4 vCPUs (Intel Xeon).", "r²SCAN single point (24 atoms, 160 k-points, spin-polarised): 40 s on 16 vCPUs (Intel Xeon).", "Together these used 41 vCPU-minutes."]}}